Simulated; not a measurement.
{"formula": "Sc3Co", "space_group": "Pnma", "property": "optical response and colour of a metal", "method": {"name": "r²SCAN", "program": "dft", "known_error": "In our tests on 21 metals, its reflectance near 633 nm missed the measured one by 4 percentage points in the median, but by 19 to 28 in copper, TiN and AuAl₂, and in an earlier test by 38 in VN."}, "notes": ["The spectrum is that of independent particles, without local fields or spin–orbit coupling. The free electrons' damping isn't calculated, but taken as 0.1 eV. The transitions between bands are smeared by 0.1 eV, and their lifetimes, which would smooth peaks and dips, are left out.", "A reflectance is a flat surface's at normal incidence, and the colour is that of its mirror reflection in daylight. They and ε are means over polarisations. The film is free-standing and has that mean ε, and the sunlight is AM1.5G. The sphere is far smaller than the wavelength, and a value for a range is a mean over photon energy.", "The lowest plasmon is taken as the first energy at which ε₁ rises through zero with an ε₂ under 2, or under 5 if that zero is sharp. The strongest peak of energy loss can lie far higher. Over 8 eV ε₁ often grazes zero, so the plasmon can be many eV wide, and another zero could have counted. Its energy hasn't been tested against measurement.", "The remaining notes are on the crystal's structure and ground state.", "A crystal with this formula and space group has been made, but this one began from another, predicted structure, and needn't have the same arrangement of atoms.", "r²SCAN puts the magnetic metals Cr, Fe and Co too low in energy beside many of their compounds, so one that has been made can seem unstable, most of all where that element is among its competing phases."], "values": {"unscreened_plasma_energy_of_free_electrons_eV": 1.69, "least_unscreened_plasma_energy_over_polarisations_eV": 1.45, "polarisation_of_plasmon_and_onset": "along c", "lowest_plasmon_eV": 13.42, "interband_onset_eV": null, "reflectance_percent": {"450 nm": 56, "550 nm": 53, "633 nm": 55, "650 nm": 55}, "permittivity_at_633_nm": {"ε1": 0.53, "ε2": 23}, "interband_ε2": {"0.5 eV": 52, "0.75 eV": 35, "1 eV": 25, "1.25 eV": 22, "1.5 eV": 25, "2 eV": 22, "3 eV": 14, "5 eV": 5.3}, "colour_CIELAB": {"L*": 78, "a*": 2, "b*": -2, "C*": 2}, "sunlight_absorbed_by_an_opaque_piece_percent": 45, "daylight_through_a_10_nm_film_percent": 22, "width_of_hyperbolic_range_eV": 0.0, "absorption_of_a_small_sphere_in_water_um2_per_um3": {"400 to 700 nm": 14, "700 to 1350 nm": 4.9}, "mean_interband_ε2_from_800_to_2500_nm": 29}, "structure": {"cell": {"a": 6.386, "b": 8.59, "c": 5.875}, "sites": [["Sc", "4c", 0.0435, 0.25, 0.12], ["Sc", "8d", 0.1757, 0.0628, 0.6786], ["Co", "4c", 0.3966, 0.25, 0.9689]], "relaxed_in": "r²SCAN", "starting_structure": "a calculated one from the Alexandria database"}, "ground_state": {"method": "r²SCAN", "program": "dft", "energy_above_hull_meV_per_atom": 19, "magnetic_order": "none"}, "notes_on_the_results": {"notes": ["The free electrons' plasma energy is 1.69 eV (1.4 along a, 1.7 along b and 1.9 along c). The plasmon is given for light polarised along c, where the crystal conducts best. That polarisation's ε₁ first rises through zero at 1.22 eV, but with an ε₂ of 21 that is too damped to count as a plasmon. The lowest zero that is sharp, or has little loss, is the plasmon at 13.42 eV.", "Up to 8 eV, the mean ε₂ of the transitions between bands has a local peak of 28 at 1.7 eV. For light polarised along c, the ε₂ of the transitions between bands is already over 1 at 0.3 eV, the lowest energy that is looked at, so no onset is given. A clear window, in which it stays under 1 just above the plasmon, is looked for only where the plasmon lies under 5 eV.", "At 633 nm, by axis, ε is −3.1 + 29i along a, 2.7 + 22i along b and 2.0 + 18i along c. Depending on the polarisation, it reflects 61% along a, 53% along b and 50% along c, a contrast of 11 points.", "The absorption of a small sphere of it in water has no strong, clear peak between 0.5 and 5 eV, but rises to 100 μm² per μm³ by 5 eV. The sphere's plasmon needs ε₁ near −3.5 and a small ε₂.", "From 0.48 eV to 1.22 eV, ε₁ is negative for one polarisation and positive for another, and that is the widest of several such stretches. But to count as hyperbolic it has to be larger in size than ε₂ in both, and no such range is 0.05 eV wide. Within that stretch it comes nearest at 0.68 eV, where ε is −0.44 + 37i along a, 5.9 + 38i along b and −7.6 + 38i along c."]}, "run_times": {"this_property": ["r²SCAN single point with independent-particle optics (16 atoms, 200 k-points, 100-point k-mesh for the optics, 274 bands, k·p interpolation between the k-points): 90 s on 16 vCPUs (Intel Xeon)."]}}